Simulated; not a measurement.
{"formula": "Li6Co2O7", "space_group": "P-1", "property": "band gap", "method": {"name": "HSE06, without phonons or spin–orbit coupling", "program": "dft", "known_error": "In our tests on 44 magnetic insulators of 3d metals, HSE06 missed the measured gap, mostly an edge of absorption, by 0.7 eV on average, and was usually too wide."}, "notes": ["Whether the gap is direct is judged in the zone of the magnetic cell, which is twice as large as the crystal's primitive cell and folds its bands.", "The remaining notes are on the crystal's structure and ground state.", "r²SCAN+U can choose the wrong magnetic order, or give one to a crystal that really has none."], "values": {"band_gap_eV": 2.37, "gap_type": "indirect", "least_direct_gap_eV": 2.47, "sizes_of_the_largest_moments_within_atomic_spheres_μB": {"Co": 0.96}}, "structure": {"cell": {"a": 4.845, "b": 4.94, "c": 5.614, "alpha": 88.25, "beta": 73.31, "gamma": 79.48}, "sites": [["Li", "2i", 0.2649, 0.5772, 0.4416], ["Li", "2i", 0.2666, 0.1322, 0.1646], ["Li", "2i", 0.2816, 0.1356, 0.7038], ["Co", "2i", 0.2513, 0.6339, 0.9322], ["O", "1a", 0, 0, 0], ["O", "2i", -0.0036, 0.494, 0.2258], ["O", "2i", 0.4645, 0.7598, 0.6453], ["O", "2i", 0.4795, 0.714, 0.1211]], "relaxed_in": "r²SCAN+U (U = 2.3 eV on Co)", "starting_structure": "a calculated one from the Open Quantum Materials Database"}, "ground_state": {"method": "r²SCAN+U", "program": "dft", "energy_above_hull_meV_per_atom": 47, "band_gap_eV": 1.14, "magnetic_order": "antiferromagnetic"}, "run_times": {"this_property": ["HSE06 single point with band energies (30 atoms, 32 k-points, bands at 5 k-points, spin-polarised): 78 s on 16 vCPUs (AMD EPYC)."]}}